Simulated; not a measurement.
{"formula": "YMg2Ag", "space_group": "Cmcm", "property": "electric field gradients and quadrupole couplings", "method": {"name": "r²SCAN", "program": "dft", "known_error": "In our tests on 74 crystals, 83 quadrupole couplings of various elements lay typically 10% from the measured ones, and within 25% four times in five, though small ones can be far off."}, "notes": ["The gradients are for atoms at rest. Vzz is the tensor's principal value of largest size. A coupling is the size of eQVzz/h, for the isotope's tabulated quadrupole moment Q (Stone, IAEA, INDC(NDS)-0833, 2021)."], "caution": "Some of these results are doubtful; see the notes after them.", "values": {"sites": {"Y": {"Vzz_1e21_V_per_m2": 3.86, "asymmetry": 0.32}, "Mg": {"Vzz_1e21_V_per_m2": -0.67, "asymmetry": 0.61, "Vzz_axis": "at 39° to its shortest bond (to Ag)", "isotope": "25Mg", "quadrupole_coupling_size_MHz": 3.23, "highest_NQR_line_MHz": 0.911}, "Ag": {"Vzz_1e21_V_per_m2": 3.85, "asymmetry": 0.18}}}, "structure": {"cell": {"a": 4.42, "b": 10.45, "c": 8.073}, "sites": [["Y", "4c", 0, 0.0589, 0.25], ["Mg", "8f", 0, 0.3552, 0.0542], ["Ag", "4c", 0, 0.7695, 0.25]], "relaxed_in": "r²SCAN", "starting_structure": "a calculated one from the Alexandria database"}, "ground_state": {"method": "r²SCAN", "program": "dft", "energy_above_hull_meV_per_atom": 6, "magnetic_order": "none"}, "notes_on_the_results": {"notes": ["At Y and Ag, a coarser mesh of k-points may change the gradient by up to a quarter, or by 0.04 × 10²¹ V/m² where it is small."]}, "run_times": {"this_property": ["r²SCAN single point with electric field gradients, 2 runs (8 atoms): 11 s (1,024 k-points) and 17 s (2,240 k-points) on 16 vCPUs (AMD EPYC)."]}}